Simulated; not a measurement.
{"formula": "RbZnBr3", "space_group": "Cmc2_1", "property": "effective masses", "method": {"name": "r²SCAN+rVV10 without spin–orbit coupling or phonons, as the bare bands' conductivity masses, averaged over each edge's carriers at 300 K", "program": "The DFT code and BoltzTraP2 26.3.1", "known_error": "In our tests against HSE06 with spin–orbit coupling, r²SCAN's mean masses were 8% off for the electrons of 12 semiconductors and 13% off for the holes of nine, which were mostly too light."}, "notes": ["A carrier's mass is the harmonic mean over directions.", "The distance to the next band is the least at one k-point, among the states within 0.1 eV of the edge.", "The remaining notes are on the crystal's structure and ground state.", "The gap of a halide in r²SCAN+rVV10 is typically 25 to 35% too narrow, by our tests."], "caution": "The crystal's structure or ground state is in some doubt; see the notes after the results.", "values": {"electron_mass_mₑ": 0.35, "electron_masses_by_direction_mₑ": {"along a": 0.29, "along b": 0.37, "along c": 0.43}, "electron_density_of_states_mass_mₑ": 0.35, "effective_density_of_conduction_states_at_300_K_per_cm3": 5.2e+18, "conduction_bottom_at": "Γ", "distance_to_the_next_conduction_band_eV": 0.75, "hole_mass_mₑ": 2.1, "hole_masses_by_direction_mₑ": {"along a": 0.83, "along b": 9.9, "along c": 9.9}, "hole_density_of_states_mass_mₑ": 3.8, "effective_density_of_valence_states_at_300_K_per_cm3": 1.9e+20, "valence_top_at": "Γ", "distance_to_the_next_valence_band_eV": 0.0}, "structure": {"cell": {"a": 7.675, "b": 13.342, "c": 6.274}, "sites": [["Rb", "4a", 0, 0.1362, 0], ["Zn", "4a", 0, 0.4279, 0.1223], ["Br", "4a", 0, 0.3979, 0.5098], ["Br", "8b", 0.2314, 0.1412, 0.508]], "relaxed_in": "r²SCAN+rVV10", "starting_structure": "a calculated one from the Open Quantum Materials Database"}, "ground_state": {"method": "r²SCAN+rVV10", "program": "dft", "energy_above_hull_meV_per_atom": 9, "magnetic_order": "none"}, "notes_on_the_results": {"notes": ["The remaining notes are on the crystal's structure and ground state.", "The crystal's relaxation moved far from the starting structure.", "The crystal's relaxation began in space group P2_1 with 10 atoms in the primitive cell, and ended within 0.03 Å of the higher symmetry of space group Cmc2_1."]}, "run_times": {"this_property": ["r²SCAN+rVV10 single point with band energies, 6 runs (10 atoms, 36 k-points): from 7 s (bands at 54 k-points) to 29 s (bands at 281 k-points) on 16 vCPUs (Intel Xeon), summing to 2.1 min.", "BoltzTraP2, band interpolation and Boltzmann transport (10 atoms, 8 bands, 692 irreducible k-points): 20 s on 4 vCPUs (Intel Xeon).", "Together these used 34 vCPU-minutes."]}}